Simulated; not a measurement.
{"material": "amorphous SiO₂/largely crystalline HfO₂ with an oxide layer of 50% La and 50% Sc", "family": "dipole layers between amorphous silica and largely crystalline hafnia", "design": {"dopant": "La", "codopant": "Sc", "share": 50}, "added_cations_1e14_per_cm2": {"La": 3.63, "Sc": 3.63}, "method": "Learned potentials made this structure. NEP89 quenched the two films, and PET-MAD relaxed them, and then, with every mass set to 25 u, melted the middle of the stack at 5000 K, held it at 3200 K for 4.5 ps, cooled it to 1400 K in 9 ps and then to 100 K, and relaxed it. r²SCAN at 500 eV (PAW, Γ point, dipole correction) then relaxed it for up to 12 steps, towards 0.12 eV/Å. Atoms tagged 0 stayed where the potentials put them, and those tagged 2 moved as one body. The undoped stacks' and crystalline oxides' values were calculated beforehand in the DFT code, with the same PAW files. A threshold shift is the vacuum step of a blank, which is the same stack with a layer of HfO₂, less this stack's.", "check_against_measurements": "This method missed its check: for six elements, differences between mean shifts were 0.32 V off, where 0.25 was allowed and predicting no change gives 0.44. That supports a large change's direction, and not its size. The other quantities are unchecked. Measured with Sc alone, in other stacks: −0.05 V for a whole film of its oxide, with fixed charge taken out (Adachi et al., ECS Transactions 11(4), 157, 2007).", "limits": "There is no silicon channel, gate metal or fixed charge, and the layer was put at the interface by hand. The potentials have no explicit long-range electrostatics. PET-MAD's energies favour large dipoles more than r²SCAN's do, so it probably exaggerates differences between layers. The slab's free faces can set its gap. The melt's height is fixed by an assumed volume for each oxide, which the added thickness mostly repeats.", "note": "This is one small glass. Its step scatters from glass to glass by 0.6 to 1.2 V, depending on the layer, so only the mean of many is a prediction. A state's shares are as the DFT code divides it among the atoms, and another division would give other shares.", "zero_of_the_shifts": "The blank only adds HfO₂ to HfO₂, which should shift nothing, yet its vacuum step lies 0.26 ± 0.05 V from that of the stack with no layer, for an unknown cause. So the zero of these shifts is unsure by about that much, and those from the blank were mostly more negative than the measured ones.", "threshold_shift_of_all_cells_V": {"mean": -0.437, "standard_error": 0.065, "cells": 128, "mean_from_the_stack_with_no_layer": -0.172}, "r2SCAN": {"vacuum_step_hafnia_less_silica_eV": -0.581, "slab_gap_eV": 4.219, "highest_filled_state_shares": {"O": 0.95, "Si": 0.0, "Hf": 0.05, "Sc": 0.01, "La": 0.0}, "lowest_empty_state_shares": {"O": 0.44, "Si": 0.01, "Hf": 0.42, "Sc": 0.05, "La": 0.09}, "threshold_shift_V": -0.303, "largest_force_left_eV_per_angstrom": 0.101, "dopants": {"La": {"effective_coordination_number": 5.32, "oxygen_bond_angstrom": 2.452, "share_of_its_oxygens_on_Si": 0.59, "share_of_its_oxygens_on_Hf": 0.45}, "Sc": {"effective_coordination_number": 5.58, "oxygen_bond_angstrom": 2.11, "share_of_its_oxygens_on_Si": 0.3, "share_of_its_oxygens_on_Hf": 0.75}}, "Si_O_Si_bridges": 40, "oxygens_on_one_Si": 15, "O_O_bonds": 0}, "structure_from_the_learned_potentials": {"cell_angstrom": [10.5, 10.5, 29.0], "elements": "O Si O O O O Si O O O Si O O Si O O Si Si Si O O Si O O O Si Si O Si O O O Si O O Si Si O O Si O Si O Si O O O O Si Si O O Si O O Si O O Si O O O O O O O Si O O O Si O O O Hf O O O O O Hf O O Hf O O Hf O O O Hf O O O Hf O O O Hf O Hf O O O O O O O O O O O Hf O O Hf Hf Hf O O Hf O O Hf Hf Hf Hf Hf Hf Hf O O O Hf Hf Hf O O O O O O Hf O Sc O La Sc Sc O O La La O O O O O Sc O La O O O", "tags": "01001000101100110111010010110011010010011000100000010010000101110110111111221222111211221221211221211122211212222211212222212122211111112111121211111111111111111111", "positions_angstrom": [[7.891, 5.193, 6.315], [9.292, 1.821, 10.572], [6.822, 0.282, 8.045], [1.609, 0.13, 7.996], [2.028, 1.369, 10.236], [0.536, 1.276, 5.874], [8.693, 3.921, 6.98], [8.406, 7.182, 8.017], [3.246, 0.996, 17.824], [0.491, 7.145, 7.909], [8.975, 4.692, 10.086], [7.837, 1.793, 9.846], [2.058, 3.404, 5.366], [9.74, 7.282, 8.955], [9.888, 6.037, 10.024], [7.049, 8.9, 9.911], [4.563, 2.6, 8.254], [0.855, 8.165, 14.768], [3.827, 4.287, 10.695], [7.53, 5.091, 10.642], [5.439, 8.671, 7.749], [6.984, 8.55, 11.506], [3.94, 5.146, 5.227], [1.858, 6.798, 5.636], [2.785, 3.596, 11.722], [4.308, 0.776, 5.925], [6.519, 5.562, 11.818], [8.368, 8.537, 12.286], [6.03, 9.64, 8.899], [7.02, 7.79, 5.842], [9.68, 10.215, 16.297], [4.213, 1.304, 11.805], [7.302, 1.797, 8.311], [9.954, 8.633, 9.755], [4.41, 7.724, 5.481], [0.564, 7.515, 6.313], [10.009, 1.265, 16.584], [9.622, 7.086, 5.685], [4.414, 2.258, 5.177], [2.739, 1.976, 11.615], [9.559, 0.78, 11.746], [1.221, 1.483, 8.798], [6.127, 2.892, 8.352], [3.434, 6.524, 5.963], [5.119, 4.79, 11.457], [3.928, 3.719, 7.299], [5.436, 10.142, 5.568], [4.317, 1.161, 7.517], [8.194, 6.815, 6.436], [3.628, 3.622, 5.71], [8.135, 2.38, 7.027], [0.591, 9.297, 13.618], [0.884, 2.815, 6.295], [3.536, 6.479, 7.573], [10.2, 1.391, 9.256], [1.424, 10.497, 6.374], [8.848, 4.271, 8.54], [2.868, 0.084, 5.637], [5.616, 8.594, 6.132], [9.608, 3.416, 10.89], [0.703, 9.109, 6.055], [6.161, 7.152, 11.639], [6.725, 4.249, 16.337], [4.824, 10.166, 9.87], [10.112, 3.799, 6.206], [4.014, 3.0, 9.705], [2.909, 6.802, 9.016], [1.507, 2.741, 7.811], [3.102, 5.5, 9.901], [6.023, 9.757, 12.183], [4.608, 10.25, 11.491], [2.463, 8.106, 9.679], [2.8, 3.127, 15.583], [8.804, 1.851, 17.491], [10.1, 0.607, 22.294], [8.353, 9.991, 22.007], [3.119, 7.819, 18.61], [6.601, 9.669, 23.819], [8.352, 7.267, 21.815], [8.348, 2.018, 21.808], [1.521, 4.193, 19.992], [10.274, 3.376, 19.357], [7.408, 3.494, 18.797], [4.85, 8.521, 23.396], [0.017, 5.818, 20.142], [2.874, 0.098, 15.141], [1.349, 8.523, 23.4], [1.349, 4.744, 22.01], [5.211, 2.407, 18.032], [4.85, 9.992, 22.004], [8.349, 3.268, 23.394], [7.205, 8.356, 15.141], [8.351, 4.742, 22.007], [5.821, 7.157, 17.865], [6.336, 5.122, 18.225], [3.101, 1.976, 23.763], [3.105, 7.227, 23.772], [8.069, 8.731, 17.86], [6.6, 5.856, 22.298], [3.096, 0.252, 20.273], [1.776, 1.671, 14.776], [2.746, 2.708, 19.531], [4.848, 4.744, 22.008], [6.597, 7.228, 23.767], [6.599, 1.976, 23.761], [6.619, 0.535, 16.217], [4.38, 8.53, 15.942], [4.846, 7.268, 21.812], [0.628, 6.792, 17.827], [4.848, 2.018, 21.807], [10.096, 1.975, 23.766], [1.349, 9.993, 22.007], [3.1, 0.607, 22.292], [1.347, 7.27, 21.817], [1.7, 4.498, 17.924], [8.088, 7.609, 19.605], [8.351, 8.52, 23.398], [10.023, 4.988, 17.96], [3.099, 9.669, 23.82], [1.346, 2.02, 21.81], [4.848, 3.268, 23.393], [10.102, 9.667, 23.823], [10.097, 7.225, 23.776], [1.286, 7.499, 19.681], [10.099, 5.858, 22.301], [1.413, 0.926, 19.294], [1.348, 3.271, 23.396], [6.602, 0.605, 22.292], [3.099, 5.859, 22.3], [4.818, 0.933, 19.414], [6.586, 8.7, 20.226], [2.766, 5.852, 20.214], [9.934, 8.327, 19.646], [6.371, 9.069, 16.761], [5.01, 7.753, 19.637], [6.92, 2.389, 17.004], [6.599, 4.417, 23.821], [6.388, 6.061, 20.108], [4.984, 9.661, 18.441], [1.3, 9.554, 18.593], [6.706, 0.992, 20.067], [10.099, 4.416, 23.823], [3.259, 3.09, 17.524], [3.098, 4.417, 23.823], [3.061, 9.625, 17.237], [1.788, 1.509, 12.816], [2.833, 6.394, 16.722], [10.142, 8.676, 17.472], [8.551, 2.084, 19.75], [9.682, 4.686, 16.129], [4.35, 4.832, 17.693], [8.687, 9.902, 14.056], [0.823, 9.539, 11.199], [8.283, 6.053, 18.172], [1.475, 8.666, 16.211], [3.425, 9.383, 12.174], [7.108, 5.26, 13.253], [2.198, 7.322, 14.303], [3.463, 8.962, 14.188], [0.91, 1.566, 17.34], [8.07, 6.011, 15.138], [10.272, 1.778, 15.058], [9.908, 7.595, 15.184], [10.103, 0.78, 20.147]]}, "structure_after_r2SCAN": {"cell_angstrom": [10.5, 10.5, 29.0], "elements": "O Si O O O O Si O O O Si O O Si O O Si Si Si O O Si O O O Si Si O Si O O O Si O O Si Si O O Si O Si O Si O O O O Si Si O O Si O O Si O O Si O O O O O O O Si O O O Si O O O Hf O O O O O Hf O O Hf O O Hf O O O Hf O O O Hf O O O Hf O Hf O O O O O O O O O O O Hf O O Hf Hf Hf O O Hf O O Hf Hf Hf Hf Hf Hf Hf O O O Hf Hf Hf O O O O O O Hf O Sc O La Sc Sc O O La La O O O O O Sc O La O O O", "tags": "01001000101100110111010010110011010010011000100000010010000101110110111111221222111211221221211221211122211212222211212222212122211111112111121211111111111111111111", "positions_angstrom": [[7.891, 5.193, 6.315], [9.269, 1.858, 10.571], [6.822, 0.282, 8.045], [1.609, 0.13, 7.996], [2.033, 1.329, 10.218], [0.536, 1.276, 5.874], [8.693, 3.921, 6.98], [8.406, 7.182, 8.017], [2.807, 0.868, 17.719], [0.491, 7.145, 7.909], [8.923, 4.714, 10.08], [7.822, 1.811, 9.842], [2.058, 3.404, 5.366], [9.74, 7.282, 8.955], [9.853, 6.051, 10.033], [7.082, 8.894, 9.86], [4.563, 2.6, 8.254], [0.56, 7.98, 14.648], [3.626, 4.277, 10.584], [7.45, 5.11, 10.555], [5.439, 8.671, 7.749], [6.991, 8.536, 11.44], [3.94, 5.146, 5.227], [1.858, 6.798, 5.636], [2.723, 3.54, 11.707], [4.308, 0.776, 5.925], [6.354, 5.566, 11.662], [8.38, 8.492, 12.212], [6.03, 9.64, 8.899], [7.02, 7.79, 5.842], [9.396, 10.123, 16.21], [4.202, 1.271, 11.823], [7.302, 1.797, 8.311], [9.921, 8.664, 9.69], [4.41, 7.724, 5.481], [0.564, 7.515, 6.313], [9.655, 1.196, 16.425], [9.622, 7.086, 5.685], [4.414, 2.258, 5.177], [2.721, 1.917, 11.611], [9.516, 0.796, 11.722], [1.221, 1.483, 8.798], [6.127, 2.892, 8.352], [3.434, 6.524, 5.963], [4.923, 4.954, 11.174], [3.928, 3.719, 7.299], [5.436, 10.142, 5.568], [4.317, 1.161, 7.517], [8.194, 6.815, 6.436], [3.628, 3.622, 5.71], [8.135, 2.38, 7.027], [0.565, 9.206, 13.56], [0.884, 2.815, 6.295], [3.536, 6.479, 7.573], [10.199, 1.455, 9.26], [1.424, 10.497, 6.374], [8.848, 4.271, 8.54], [2.868, 0.084, 5.637], [5.616, 8.594, 6.132], [9.544, 3.455, 10.916], [0.703, 9.109, 6.055], [6.122, 7.178, 11.558], [6.406, 4.104, 16.138], [4.829, 10.143, 9.886], [10.112, 3.799, 6.206], [3.948, 2.96, 9.679], [2.761, 6.75, 8.968], [1.507, 2.741, 7.811], [2.741, 5.356, 9.753], [6.077, 9.766, 12.142], [4.616, 10.215, 11.515], [2.414, 8.046, 9.701], [2.439, 3.004, 15.421], [8.442, 1.78, 17.314], [9.721, 0.466, 22.107], [7.974, 9.85, 21.82], [2.773, 7.718, 18.476], [6.222, 9.528, 23.632], [7.972, 7.127, 21.628], [7.969, 1.877, 21.621], [1.158, 4.044, 19.822], [9.905, 3.246, 19.182], [6.93, 3.309, 18.62], [4.47, 8.381, 23.209], [-0.356, 5.684, 19.957], [2.572, 0.041, 15.136], [0.97, 8.383, 23.213], [0.97, 4.604, 21.823], [4.832, 2.139, 17.725], [4.47, 9.851, 21.818], [7.97, 3.128, 23.207], [6.861, 8.2, 14.968], [7.971, 4.602, 21.821], [5.44, 7.021, 17.684], [5.999, 4.985, 18.034], [2.722, 1.836, 23.576], [2.725, 7.087, 23.585], [7.708, 8.553, 17.654], [6.221, 5.716, 22.112], [2.718, 0.113, 20.098], [1.426, 1.537, 14.678], [2.436, 2.6, 19.396], [4.468, 4.603, 21.821], [6.217, 7.088, 23.58], [6.22, 1.836, 23.574], [6.409, 0.356, 15.938], [4.024, 8.392, 15.772], [4.467, 7.128, 21.625], [0.301, 6.662, 17.657], [4.468, 1.877, 21.621], [9.717, 1.834, 23.58], [0.97, 9.852, 21.82], [2.72, 0.466, 22.106], [0.967, 7.13, 21.63], [1.357, 4.365, 17.767], [7.723, 7.458, 19.412], [7.972, 8.38, 23.211], [9.705, 4.86, 17.78], [2.719, 9.529, 23.633], [0.967, 1.879, 21.623], [4.469, 3.128, 23.206], [9.722, 9.527, 23.636], [9.718, 7.085, 23.589], [0.928, 7.371, 19.513], [9.72, 5.718, 22.114], [1.036, 0.797, 19.13], [0.969, 3.13, 23.209], [6.222, 0.465, 22.105], [2.719, 5.718, 22.113], [4.436, 0.832, 19.25], [6.24, 8.571, 20.028], [2.386, 5.718, 20.034], [9.565, 8.183, 19.451], [6.007, 8.921, 16.566], [4.657, 7.627, 19.469], [6.556, 2.24, 16.771], [6.22, 4.276, 23.634], [6.036, 5.93, 19.918], [4.632, 9.567, 18.248], [0.921, 9.436, 18.426], [6.326, 0.868, 19.896], [9.72, 4.275, 23.637], [2.885, 2.943, 17.36], [2.718, 4.276, 23.636], [2.714, 9.501, 17.126], [1.714, 1.39, 12.74], [2.551, 6.265, 16.563], [9.787, 8.535, 17.32], [8.153, 1.944, 19.574], [9.401, 4.571, 15.941], [4.025, 4.64, 17.516], [8.339, 9.838, 14.046], [0.703, 9.578, 11.197], [7.936, 5.891, 17.958], [1.195, 8.492, 16.07], [3.436, 9.338, 12.188], [6.797, 5.112, 13.106], [1.837, 7.047, 14.207], [2.997, 8.884, 14.117], [0.553, 1.523, 17.164], [7.777, 5.874, 14.968], [9.876, 1.646, 14.872], [9.553, 7.574, 15.012], [9.71, 0.65, 19.962]]}, "run_times": ["melt and quench of 2 cells with the learned potential PET-MAD, 64 runs (164 atoms): 2,180 to 5,998 s each on 4 vCPUs (AMD EPYC, Intel Xeon).", "r²SCAN relaxation, 128 runs (164 atoms): 141 to 934 s each on 16 vCPUs (AMD EPYC, Intel Xeon).", "HSE06 single point, 4 runs (164 atoms): 595 to 769 s each on 16 vCPUs (AMD EPYC, Intel Xeon)."]}